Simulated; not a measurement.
{"formula": "Cs2LiNp3S8", "space_group": "P1", "property": "Bader charges", "method": {"name": "r²SCAN+rVV10, with Bader's analysis of the density", "program": "our DFT code", "known_error": "In our tests on over 100 crystals, our DFT code's and VASP's mean charges of an element differed by 0.01 e in the median, and by about 0.3 e at most, in perchlorates, where our DFT code's match a calculation with all the electrons."}, "notes": ["Sites are numbered by element in the order of the structure's list, and are given only where an element's atoms differ by 0.05 e or more.", "A Bader charge is not an oxidation state: in a salt it's usually smaller, and in an alloy it also counts how the atoms share the space.", "Our own script averages the atoms' charges, and gives any maximum of the density on a bond between two like atoms of a non-metal or metalloid to those atoms.", "The values leave out spin–orbit coupling.", "The remaining notes are on the crystal's structure and ground state.", "A partly filled 5f shell has several states in r²SCAN, and a calculation can end in one that is up to 0.1 eV per atom above the lowest, with another gap and another ranking of the magnetic orders. An order of the 5f electrons can distort a crystal far more here than it really does: in our tests it strained a cubic one by 3.5%.", "The ground state's moments on neptunium are the spins alone, without the orbital moments that spin–orbit coupling brings. The real moments on neptunium, and their order, may be quite different, or they may vanish.", "r²SCAN puts the filled 5f levels of neptunium too high and the empty ones too low, so the real gap may be much wider than r²SCAN's.", "r²SCAN+rVV10 can choose the wrong magnetic order, or give one to a crystal that really has none."], "values": {"mean_charges_e": {"Cs": 0.84, "Li": 0.91, "Np": 2.04, "S": -1.09}, "charges_of_unlike_sites_e": {"S1": -1.09, "S2": -1.14, "S3": -1.14, "S4": -1.09, "S5": -1.06, "S6": -1.06, "S7": -1.0, "S8": -1.12}, "mean_basin_volumes_Å3": {"Cs": 39.0, "Li": 4.1, "Np": 18.8, "S": 33.4}}, "structure": {"cell": {"a": 7.929, "b": 7.943, "c": 8.476, "alpha": 89.88, "beta": 76.59, "gamma": 60.14}, "sites": [["Cs", "1a", 0, 0, 0], ["Cs", "1a", 0.3147, 0.3442, 0.0047], ["Li", "1a", 0.1508, 0.4243, 0.5098], ["Np", "1a", 0.1635, 0.9187, 0.4909], ["Np", "1a", 0.6594, 0.4224, 0.4969], ["Np", "1a", 0.6595, 0.9181, 0.4971], ["S", "1a", 0.0369, 0.2271, 0.3259], ["S", "1a", 0.0451, 0.7311, 0.3273], ["S", "1a", 0.2739, 0.1076, 0.6649], ["S", "1a", 0.2817, 0.6169, 0.6663], ["S", "1a", 0.5555, 0.7206, 0.3167], ["S", "1a", 0.5658, 0.2249, 0.3267], ["S", "1a", 0.7498, 0.6164, 0.6683], ["S", "1a", 0.7679, 0.1177, 0.6742]], "relaxed_in": "r²SCAN+rVV10", "starting_structure": "a calculated one from the Alexandria database"}, "ground_state": {"method": "r²SCAN+rVV10", "program": "our DFT code", "energy_above_hull_meV_per_atom": 75, "magnetic_order": "ferromagnetic", "kind_of_order_is_decided_in_this_method": false}, "notes_on_the_results": {"notes": ["The basins leave out 9% of the cell, where the density is under 0.001 electrons per bohr³.", "The remaining notes are on the crystal's structure and ground state.", "The crystal's relaxation began in space group R3m with 14 atoms in the primitive cell, and didn't keep that symmetry."]}, "run_times": {"this_property": ["Our DFT code, r²SCAN+rVV10 single point with Bader charges (28 atoms, 48 k-points, spin-polarised): 20 min on 16 vCPUs (AMD EPYC)."]}}